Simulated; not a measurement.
{"formula": "BaAsSe3", "space_group": "P2_1/c", "property": "point defect", "of": {"defect": "Se vacancy", "site": ["Se", "4e", 0.3602, 0.5047, 0.2722]}, "method": {"name": "HSE06 supercell at one k-point, with the atoms held where r²SCAN+rVV10 left them after a search in PBEsol, and corrected for its size", "program": "VASP 6.6.1, with our DFT code for the band gap and the permittivities, and pydefect 0.10.1 for the correction", "known_error": "Seven anion vacancies' levels were 0.5 eV from measured ones on average."}, "notes": ["The remaining notes are on the crystal's structure and ground state.", "The gap in r²SCAN+rVV10 is typically 20 to 30% too narrow, by our tests."], "caution": "Some of these results are doubtful; see the notes after them.", "values": {"host_band_gap_eV": 2.42, "stable_charges": null, "transition_levels": [{"charges": "+1/0", "above_valence_band_eV": 0.15, "below_conduction_band_eV": 2.26}, {"charges": "0/-2", "above_valence_band_eV": null, "below_conduction_band_eV": null}]}, "structure": {"cell": {"a": 7.187, "b": 8.158, "c": 12.392, "beta": 124.15}, "sites": [["Ba", "4e", 0.207, 0.1025, 0.2495], ["As", "4e", 0.1257, 0.614, 0.067], ["Se", "4e", 0.1269, 0.1938, 0.9536], ["Se", "4e", 0.2936, 0.7083, 0.965], ["Se", "4e", 0.3602, 0.5047, 0.2722]], "relaxed_in": "r²SCAN+rVV10", "starting_structure": "a calculated one from the Alexandria database"}, "ground_state": {"method": "r²SCAN+rVV10", "program": "our DFT code", "energy_above_hull_meV_per_atom": 11, "magnetic_order": "none"}, "notes_on_the_results": {"notes": ["Charges from +2 to −2 were calculated, in a supercell of 60 atoms whose images lie 10.9 Å apart. There, at one mean-value k-point, away from Γ, VASP relaxed twelve defect structures with PBEsol, and then, with r²SCAN+rVV10, the best at each charge that the defect held. A relaxation stops, often at its first step in the second functional, once it is predicted to gain under 4 meV more in the first or 8 meV in the second, and that gain is counted. One that runs out of steps may have up to 50 meV left. The size correction (after Kumagai and Oba) uses a static permittivity of 9.6 to 11.0 by axis. Of three sites it is on the one that is lowest at a charge of 0, by 0.09 and 0.13 eV in PBEsol. Its other charges were started only there, and on another site its levels may differ.", "VASP then ran HSE06 on five of the defect's structures and on the perfect cell, with the atoms held. Those are the states that were stable in r²SCAN or might become so, and the hybrid hasn't tested any other charge. The valence-band top is the perfect cell's highest level, moved by r²SCAN's step from its k-point to the true top, and the gap of 2.4 eV is HSE06's by our DFT code.", "The study in r²SCAN has these doubts. At a charge of −2, but for the move of the conduction-band bottom to HSE06's, electrons are bound hardly more deeply than in the perfect crystal, if at all, and may lie on the host. So that charge isn't counted. Whether a charge more negative than 0 is stable isn't known, since that turns on an energy that this method can't give. The hybrid ran only on its structures, so a level beside a charge of −2 isn't settled here either.", "As the Fermi level rises through the gap, the defect's charge seems to go from +1 to 0, then −2. (+1/0) lies 0.15 eV above the valence-band top and 2.26 eV below the conduction-band bottom. (0/−2) isn't settled, and came out 2.25 eV above the valence-band top and 0.17 eV below the conduction-band bottom. It takes more than one electron at once, but there the charge −1 lies 0.09 eV higher, so near that a negative U isn't shown.", "Counting from the valence-band top, the study from r²SCAN+rVV10's energies, in the same gap, has (+1/0) at 0.24 eV; (0/−2) at 2.09 eV. Not all of that study's levels are settled.", "At a charge of 0, its nearest As (at first 2.30 Å away) moves about 0.35 Å inwards. At a charge of +1, with one unpaired electron and 64% of the atoms' spin on three Se and one As, its nearest As (at first 2.30 Å away) moves about 0.1 Å inwards. At a charge of −2, its nearest As (at first 2.30 Å away) moves about 0.35 Å inwards, and two Se have formed a bond of 2.70 Å.", "That near the conduction-band bottom, and at so high a charge, (0/−2) may not lie in the gap at all, given the error of the correction for the cell's size.", "HSE06 often makes so wide a gap too narrow, by a few tenths of an eV or, in the widest, by over 2 eV, so levels may lie further from one edge or both than is given, and one just inside the true gap may be missed."]}, "run_times": {"this_property": ["Our DFT code, r²SCAN single point (20 atoms, 24 k-points): 21 s on 4 vCPUs (AMD EPYC).", "Our DFT code, r²SCAN single point (20 atoms, 72 k-points): 15 s on 16 vCPUs (AMD EPYC).", "Our DFT code, r²SCAN single point with band energies, 4 runs (20 atoms): from 12 s (36 k-points, bands at 4 k-points) to 21 s (24 k-points, bands at 36 k-points) on 16 vCPUs (AMD EPYC), summing to 71 s.", "Our DFT code, HSE06 single point with band energies (20 atoms, 24 k-points, bands at 5 k-points): 5.6 min on 32 vCPUs (AMD EPYC).", "Our DFT code, r²SCAN DFPT Γ-point phonons, permittivity and Born charges with their ground state (20 atoms, 24 k-points, further k-points of its own for the field's response): 2.4 min on 16 vCPUs (AMD EPYC).", "pydefect, finite-size charge corrections, 16 runs: 2 to 4 s each on 4 vCPUs, summing to 40 s.", "Its runs, timed or not, include those on the perfect crystal, and the semilocal search for the defect's structures."]}}